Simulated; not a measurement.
{"formula": "AlH3", "space_group": "R-3c", "property": "band gap", "method": {"name": "HSE06, without phonons or spin–orbit coupling, but for the values that name the coupling", "program": "dft", "known_error": "In our tests on 150 semiconductors to which it gave 1 to 4 eV, HSE06 missed the measured gap by 0.3 eV on average, and was up to about 1 eV too narrow in ionic ones."}, "notes": ["HSE06's band edges were sought on its k-mesh, at points where the ground state's bands lie at or near their edges, and where its own levels pointed to a narrower gap. So a place that symmetry doesn't fix is usually taken from those bands, and is only rough.", "Coordinates of k are in the reciprocal axes of the conventional cell."], "structure": {"cell": {"a": 4.434, "c": 11.761}, "sites": [["Al", "6b", 0, 0, 0], ["H", "18e", 0.3728, 0, 0.25]], "relaxed_in": "r²SCAN", "starting_structure": "a calculated one from the Materials Project"}, "values": {"band_gap_eV": 3.46, "gap_type": "indirect", "valence_top_at": "near k = (0.04, 0.26, 0.79)", "conduction_bottom_at": "Γ", "least_direct_gap_eV": 3.59, "least_direct_gap_at": "Γ", "band_gap_with_spin_orbit_eV": 3.46}, "measured": ["The measured optical gap is 3.72 eV, at an unstated temperature, by diffuse reflectance, on a powder, taken here to be of the form with space group R-3c (Li et al., Advanced Science, 2025).", "A measured optical gap includes the effect of vibrations, which usually narrow it, by as much as 1 eV in the widest gaps. The exciton's binding lowers it too, and only some calculations include that. It can lie above a calculated one where the gap is indirect or forbidden, or where it is read from a Tauc plot, which depends on the kind of transition that is assumed.", "Measured: optical gap 3.72 eV (powder, UV-vis diffuse reflectance absorption edge)."], "ground_state": {"method": "r²SCAN", "program": "dft", "energy_above_hull_meV_per_atom": 0, "band_gap_eV": 3.01, "magnetic_order": "none"}, "notes_on_the_results": {"notes": ["Spin–orbit coupling doesn't change the gap in r²SCAN on this structure, and so is taken not to change HSE06's."]}, "run_times": {"this_property": ["HSE06 single point with band energies (8 atoms, 108 k-points, bands at 1 k-point): 4 s on 16 vCPUs (AMD EPYC).", "r²SCAN+SOC single point with band energies (8 atoms, 5×5×5 k-mesh, with a search for the band edges over many further k-points): 6 s on 16 vCPUs (Intel Xeon).", "Together these used 2.7 vCPU-minutes.", "Of these, the runs added for a study of the band edges with spin–orbit coupling (methods run: r²SCAN+SOC) used 96 vCPU-seconds.", "A calculation may also rest on runs that weren't added for it."]}}